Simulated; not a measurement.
{"formula": "C6H8Ag5N3O11S2", "space_group": "C2/m", "property": "orbital make-up of the electronic states", "method": {"name": "r²SCAN+rVV10, with Löwdin's projections of the states", "program": "our DFT code", "known_error": "In our tests on 61 crystals, our DFT code and VASP agreed within 0.05 eV on a centre and 1 point on a share nine times in ten, but another choice of orbitals often changes a share by 10 to 60% of itself, and typically moves a centre by 0.1 eV, or by 0.3 for an early metal's d and 0.7 for a metal's p."}, "notes": ["Our DFT code projects the states on free atoms' orbitals, made orthogonal by Löwdin's method, and our own script averages over energy, so counts and shares are approximate.", "A shell's centre is the mean energy of the middle 80% of its filled states, over all its element's atoms, and its marks are the means around their 10% and 90% points. Its count includes its share of the bonds, so a formally empty shell has one too.", "Energies are from the valence-band top, and states are counted down to −12 eV. A shell may have gaps between its marks, so its centre is a mean and needn't be a level. Weight in a distant band can pull a mark far out, and the centre too.", "The shares of the highest filled and the lowest empty state are means over any states that are degenerate with them. Those within 0.3 eV can differ, since a flatter band nearby can outweigh that state.", "The rest of the states lies in shells that aren't named, such as most elements' outer s, or in no orbital, as between the atoms. Most metals' empty p shells aren't projected on, so their neighbours' counts and shares take in part of that weight.", "The remaining notes are on the crystal's structure and ground state.", "r²SCAN+rVV10 puts Cu's and Ag's filled d levels too high, so such a compound's gap is typically 0.6 to 1.1 eV too narrow, and can close."], "caution": "Some of these results are doubtful; see the notes after them.", "values": {"filled_shells": {"Ag 4d": {"electrons_per_atom": 9.9, "centre_eV": -2.2, "lower_mark_eV": -3.8, "upper_mark_eV": -1.1}, "C 2p": {"electrons_per_atom": 2.7, "centre_eV": -5.6, "lower_mark_eV": -10.1, "upper_mark_eV": -1.1}, "O 2p": {"electrons_per_atom": 4.7, "centre_eV": -4.44, "lower_mark_eV": -8.6, "upper_mark_eV": -1.4}, "N 2p": {"electrons_per_atom": 3.5, "centre_eV": -6.74, "lower_mark_eV": -9.2, "upper_mark_eV": -3.0}, "H 1s": {"electrons_per_atom": 0.5, "centre_eV": -7.18, "lower_mark_eV": -8.9, "upper_mark_eV": -4.8}, "S 3p": {"electrons_per_atom": 1.3, "centre_eV": -7.66, "lower_mark_eV": -9.5, "upper_mark_eV": -5.0}}, "shares_within_0.3_eV_of_the_valence_band_top_percent": {"C 2p": 35, "O 2p": 31, "Ag 4d": 30, "N 2p": 1, "the rest": 4}, "shares_within_0.3_eV_of_the_conduction_band_bottom_percent": {"O 2p": 43, "N 2p": 30, "C 2p": 2, "Ag 4d": 2, "H 1s": 2, "the rest": 21}, "shares_of_the_highest_filled_state_percent": {"Ag 4d": 39, "C 2p": 28, "O 2p": 27, "N 2p": 1, "the rest": 5}, "shares_of_the_lowest_empty_state_percent": {"O 2p": 40, "N 2p": 29, "Ag 4d": 3, "H 1s": 3, "C 2p": 2, "the rest": 24}}, "structure": {"cell": {"a": 11.501, "b": 22.507, "c": 5.807, "beta": 91.4}, "sites": [["Ag", "4i", 0.234, 0, 0.0644], ["Ag", "8j", 0.1335, 0.2619, 0.345], ["Ag", "8j", 0.2027, 0.3669, 0.8242], ["C", "4g", 0, 0.1412, 0], ["C", "4g", 0, 0.2648, 0], ["C", "8j", 0.0802, 0.171, 0.8688], ["C", "8j", 0.0867, 0.2346, 0.8702], ["O", "4h", 0, 0.3403, 0.5], ["O", "8j", 0.0614, 0.4244, 0.6444], ["O", "8j", 0.1331, 0.0682, 0.7059], ["O", "8j", 0.1535, 0.1538, 0.4532], ["O", "8j", 0.1654, 0.2634, 0.7602], ["O", "8j", 0.2084, 0.3617, 0.2289], ["N", "4h", 0, 0.3955, 0.5], ["N", "4i", 0.0945, 0, 0.2905], ["N", "4i", 0.3704, 0, 0.8274], ["H", "4g", 0, 0.0932, 0], ["H", "4g", 0, 0.3132, 0], ["H", "4i", 0.0136, 0, 0.2164], ["H", "4i", 0.3314, 0, 0.6682], ["H", "8j", 0.0761, 0.464, 0.1704], ["H", "8j", 0.0984, 0.0358, 0.3983], ["S", "8j", 0.1693, 0.13, 0.6891]], "relaxed_in": "r²SCAN+rVV10", "starting_structure": "a measured one from the Crystallography Open Database"}, "ground_state": {"method": "r²SCAN+rVV10", "program": "our DFT code", "energy_above_hull_meV_per_atom": 346, "magnetic_order": "none"}, "notes_on_the_results": {"notes": ["What a shell has below the lowest energy that is counted, as in the 2s bands of N, O and F, is left out, so its count can be short. That limit may run through a band here, so the marks and centres of C 2p may depend on it.", "The remaining notes are on the crystal's structure and ground state.", "Its volume ends 6% smaller than in the measured structure from which it began.", "The crystal's strongest bonds, judged by their lengths, formed layers before its relaxation, and now form a three-dimensional network."]}, "run_times": {"this_property": ["Our DFT code, r²SCAN+rVV10 single point with density of states (70 atoms, 45 k-points, 360-point k-mesh for the density of states): 5.9 min on 16 vCPUs (Intel Xeon)."]}}